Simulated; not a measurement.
{"formula": "CaCoTeO6", "space_group": "C2", "property": "Bader charges", "method": {"name": "r²SCAN+U (U = 2.3 eV on Co), with Bader's analysis of the density", "program": "our DFT code", "known_error": "In our tests on over 100 crystals, our DFT code's and VASP's mean charges of an element differed by 0.01 e in the median, and by about 0.3 e at most, in perchlorates, where our DFT code's match a calculation with all the electrons."}, "notes": ["A Bader charge is not an oxidation state: in a salt it's usually smaller, and in an alloy it also counts how the atoms share the space.", "Our own script averages the atoms' charges, and gives any maximum of the density on a bond between two like atoms of a non-metal or metalloid to those atoms.", "The values leave out spin–orbit coupling.", "The remaining notes are on the crystal's structure and ground state.", "The crystal's structure is within 0.1 Å of space group P312.", "In our tests on oxides, the gap in r²SCAN with a U missed measured ones by 0.5 eV on average, and was about as often too wide as too narrow.", "r²SCAN+U can choose the wrong magnetic order, or give one to a crystal that really has none.", "With a U, an order of the d orbitals can distort a crystal far more than it really does."], "caution": "The crystal's structure or ground state is in some doubt; see the notes after the results.", "structure": {"cell": {"a": 5.028, "b": 8.603, "c": 5.085, "beta": 90.57}, "sites": [["Ca", "2a", 0, 0, 0], ["Co", "2b", 0, 0.6699, 0.5], ["Te", "2b", 0, 0.331, 0.5], ["O", "4c", 0.129, 0.5019, 0.7071], ["O", "4c", 0.1795, 0.8087, 0.7086], ["O", "4c", 0.1908, 0.1835, 0.7113]], "relaxed_in": "r²SCAN+U (U = 2.3 eV on Co)", "starting_structure": "a guess, made by putting other elements into a structure that a learned potential had relaxed, and scaling its cell"}, "values": {"mean_charges_e": {"Ca": 1.68, "Co": 1.7, "Te": 3.42, "O": -1.13}, "mean_basin_volumes_Å3": {"Ca": 12.3, "Co": 6.7, "Te": 8.5, "O": 13.8}}, "ground_state": {"method": "r²SCAN+U", "program": "our DFT code", "energy_above_hull_meV_per_atom": 7, "magnetic_order": "ferromagnetic", "kind_of_order_is_decided_in_this_method": false}, "notes_on_the_results": {"notes": ["The remaining notes are on the crystal's structure and ground state.", "The crystal's relaxation began in space group P312 with 9 atoms in the primitive cell, and didn't keep that symmetry.", "The magnetic order is undecided, since the lowest states are too close to rank with confidence.", "The gap depends on the order: in r²SCAN+U and on the same k-points, another state, with opposed spins and no net moment, has a gap that is 0.07 eV wider."]}, "run_times": {"this_property": ["Our DFT code, r²SCAN+U single point with Bader charges (9 atoms, 360 k-points, spin-polarised): 45 s on 16 vCPUs (AMD EPYC)."]}}